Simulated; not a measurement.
{"film": "amorphous As₂Se₃", "gas": "NH₃", "method": "Plane-wave PAW DFT in VASP 6.6.1, at Γ, in fixed periodic cells with one neutral molecule or atom of the gas. The learned potential PET-MAD-S 1.6, with D3, proposed the sites and paths, and chose the optimiser's steps. Any structure here was then relaxed on r²SCAN+rVV10's own forces, with a cutoff of 400 eV and VASP's standard PAW datasets for most non-metals. Those settings also gave the vibrations, and leave multiple bonds such as N₂'s about 1% too long. Energies are single points at those structures, with more accurate datasets and a cutoff of 600 eV, in r²SCAN+rVV10, rev-vdW-DF2, PBE0-D3(BJ) and r²SCAN. The last lacks long-range dispersion, and any of them may prefer another site or path than the first's. Spin is assumed to be absent. Energies have no zero-point or thermal term, unless they say so.", "cells": "The film is modelled by 6 periodic cells, with no surface, which were chosen from 10 for a low energy and a wide gap. First a learned NEP potential quenched them from the melt at a median of about 0.5 K/ps under 0.3 GPa, and the learned PET-MAD-S 1.6 annealed those. r²SCAN, in an earlier build of our DFT code, then aged each by keeping whichever of over 100 local disturbances lowered it, and r²SCAN+rVV10 relaxed it to zero stress. This case tried 5 of them, with their atoms relaxed again in VASP.", "check_against_measurements": "This case has no verdict of its own. r²SCAN+rVV10's medians, with zero-point energy, were compared with measurements by marks that were set beforehand. Plain, melt-quenched amorphous SiO₂ passes, against silica glass. For He, Ne, H₂, O₂, Ar and N₂ the barriers to diffusion are off by 0.11 eV (14%) on average, and the permeabilities, at 200 to 1,000 °C, by a factor of 5. With Kr too, the permeabilities' activation energies are off by 0.16 eV (19%). Ar's barriers are too high, and O₂'s and N₂'s too low. SiO₂ of ordinary density that was built by bond switching is too open: its permeabilities are about 30 times too high, and their activation energies just miss their mark of 25%. A looser set of four barriers to diffusion, whose real films may differ from these cells, is off by 44%, and misses its mark of 35%. He's in amorphous ZrSiO₄ is within 1%, and water's is too low by under 10% in SiO₂ and by about a quarter in porous SiCOH, but H₂'s in hydrogenated carbon is six times too high. Against membranes that probably have pores or defects, with no mark, the activation energies of He and H₂ in SiC:H are six to eight times too high, and in the most methylated SiCOH, He's is about 20% too high and CO₂'s a third of the measured one. So a deposited film may pass a gas far more easily than these cells do.", "known_errors": "These are of the barrier to permeation in r²SCAN+rVV10, with percentages of the values' mean size. A case's cells scatter by 0.42 eV (37%) on average, as a standard deviation, so a median of five is itself rough. In cells of 22 films, nearly all of light elements, eight k-points or single points in a second code (our DFT code) each moved it by under 0.01 eV (under 1%) on average. Relaxing at the final settings moved it by 0.02 eV (1%), mostly through one cell that fell by a fifth. In the learned potential, eight copies of the cell with one molecule lowered it by 0.04 eV (3%) on average, and by up to 0.12 eV, in the 20 that converged. A harder search from another seed gave the same value, to 0.03 eV, in 24 of 28 cells, a lower one in two, a higher one in one, and no path in one. ", "film_alone": {"atoms_in_a_cell": {"As": 42, "Se": 63}, "density_g_per_cm3": 4.41, "median_gap_at_Γ_eV": {"r²SCAN+rVV10": 1.4, "rev-vdW-DF2": 1.16, "PBE0-D3(BJ)": 2.58, "r²SCAN": 1.42}}, "definitions": "A cell's path is the lowest that was found on which the gas can go on without end, in any one direction, through the periodic film. A window is a narrow place between two voids, and a top is a maximum of the energy along a path. The barrier to permeation is the highest top's energy minus the free gas's, and is negative where the whole path lies below that. The barrier to diffusion is that top's energy minus the cell's lowest site's, for a gas that has come to equilibrium among the sites. The gas has to stay whole, with no new covalent bond, though it may bind to a metal's ion, and H₂O, NH₃, HF and H₂ to any cation. Nothing here includes pinholes, cracks, grain boundaries, pores wider than a cell or transport after a reaction, any of which can carry far more in a real film. The potential searched the windows, dropping any hop in which the gas reacts, and it alone shows that a path joins up. DFT converged those of its tops that could be the highest, and their rivals, and then relaxed to both sides of the highest. A ring is a loop of the film's bonds at that top. The gas is followed in straight lines from the top to the minima on both sides, and may cross the smallest ring well before or after the top, which counts only if that ring is still whole. A larger ring is also named if one was found around the gas at the top. A top's lowest vibration is taken for the one along the path, and is left out. The gas's vibrations are harmonic, with the film held. One whose force constant is negative or under 0.05 eV/Å² is listed as soft, and is raised to that wherever it's used. The film's strain energy is that of its atoms as they stand, with the gas taken away, minus the relaxed film's. Two of the film's atoms count as bonded up to 0.33 Å beyond their covalent radii's sum, but not a metal to a metal, Si or Ge, nor two cations that only share an edge. A bond is listed as broken or made only if their distance also changes by more than 0.5 Å.", "cells_with_a_value": 5, "doubts": ["Some of these results are doubtful; see the notes after them."], "median_barrier_to_permeation_eV": {"r²SCAN+rVV10": 0.39, "rev-vdW-DF2": 0.27, "PBE0-D3(BJ)": 0.32, "r²SCAN": 0.64}, "methods_with_dispersion_agree_on_that": {"on_the_sign": true, "spread_eV": 0.12, "as_a_percent_of_r²SCAN+rVV10's": 31}, "median_barrier_to_diffusion_eV": {"r²SCAN+rVV10": 1.13, "rev-vdW-DF2": 0.87, "PBE0-D3(BJ)": 1.09, "r²SCAN": 1.12}, "r²SCAN+rVV10's_medians_with_the_gas's_zero-point_energy_eV": {"permeation": 0.45, "diffusion": 1.09}, "rough_permeability": {"about": "By transition-state theory at each cell's highest top alone: (kT/h) × (q_top/q_gas) × exp(−E/kT) × L²/(3V) ÷ RT. E is the barrier to permeation with no zero-point energy, L the path's repeat and V the cell's volume. q_top is the partition function of the gas's vibrations there, less the lowest, and q_gas the free ideal gas's in a unit volume, both from the bottoms of their wells. Every method takes r²SCAN+rVV10's vibrations. For a dilute gas, the flux through a film is this times the difference in pressure, divided by the thickness. It leaves out other paths and tops, tunnelling, the film's own motion and any change in the film on heating. It's therefore uncertain by a power of ten at best, and by many where the barrier is high, the film is cold or the cells differ. At 25 °C the median cell's lowest site would be half full at about 1e4 Pa, above which the gas isn't dilute and this may not hold.", "median_log10_of_mol_per_m_s_Pa": {"25 °C": {"r²SCAN+rVV10": -22.7, "rev-vdW-DF2": -20.4, "PBE0-D3(BJ)": -21.4, "r²SCAN": -27.0}, "200 °C": {"r²SCAN+rVV10": -20.0, "rev-vdW-DF2": -18.4, "PBE0-D3(BJ)": -19.2, "r²SCAN": -22.8}, "400 °C": {"r²SCAN+rVV10": -18.4, "rev-vdW-DF2": -17.3, "PBE0-D3(BJ)": -18.1, "r²SCAN": -20.4}}, "r²SCAN+rVV10's_in_each_cell": {"25 °C": [-25.7, -22.7, -23.0, -22.4, -18.8], "200 °C": [-21.8, -20.1, -20.0, -19.6, -17.6], "400 °C": [-19.8, -18.7, -18.4, -18.1, -16.9]}}, "by_cell": {"cell 1": {"search": "The potential tried 93 windows and relaxed 141 hops among 196 sites, in 83,704 force calls. The path repeats after 14.0 Å. DFT was run at 6 of its 15 tops, and at 3 of rival paths.", "highest_top": {"energy_above_the_free_gas_eV": {"r²SCAN+rVV10": 0.57, "rev-vdW-DF2": 0.52, "PBE0-D3(BJ)": 0.52, "r²SCAN": 0.82}, "r²SCAN+rVV10": {"it_is": "a converged saddle", "zero-point_energy_above_the_free_gas's_eV": 0.06, "gas's_wavenumbers_per_cm": [190, 210, 270, 280, 330, 1030, 1590, 1620, 3370, 3490, 3550], "gas's_bonds_Å": [1.018, 1.019, 1.022], "nearest_contacts_Å": "H···Se 2.31, H···Se 2.57, H···Se 2.66, H···Se 2.70, H···Se 2.96, H···Se 2.97", "gas's_Bader_charge": -0.02, "from_its_centre_to_the_untouched_film's_nearest_atom_Å": 1.48, "film's_largest_move_Å": "Se 1.89", "film's_strain_energy_eV": 0.67, "film's_bonds_changed": "none", "gas's_atoms_from_its_centre_Å": "N 0.00 -0.04 0.05; H 0.17 0.94 0.30; H 0.72 -0.31 -0.62; H -0.90 -0.05 -0.42", "film's_atoms_within_4_Å_of_that_centre": "Se -2.29 -1.94 0.83; As 0.85 -1.34 2.70; Se 0.40 -2.55 -1.85; Se 3.22 0.09 0.30; Se 0.66 3.19 0.48; Se 0.01 0.91 3.25; Se -2.88 2.16 -0.22; As 2.80 2.40 -0.40; Se -1.15 1.96 -3.00; As -1.14 3.55 -1.16"}}, "barrier_to_diffusion_eV": {"r²SCAN+rVV10": 1.13, "rev-vdW-DF2": 1.06, "PBE0-D3(BJ)": 1.09, "r²SCAN": 1.12}, "the_step_across_that_top_in_r²SCAN+rVV10": {"gas's_move_Å": 1.9, "film's_largest_move_Å": 0.8, "smallest_ring_found_that_the_gas_passes_through": "our search found none, but can miss a large one", "top_above_the_minima_on_its_two_sides,_at_the_relaxations'_settings_eV": [0.48, 0.29]}}, "cell 2": {"search": "The potential tried 70 windows and relaxed 106 hops among 160 sites, in 75,785 force calls. The path repeats after 14.4 Å. DFT was run at 4 of its 11 tops, and at 11 of rival paths.", "highest_top": {"energy_above_the_free_gas_eV": {"r²SCAN+rVV10": 0.35, "rev-vdW-DF2": 0.3, "PBE0-D3(BJ)": 0.27, "r²SCAN": 0.6}, "r²SCAN+rVV10": {"it_is": "a converged saddle", "zero-point_energy_above_the_free_gas's_eV": 0.08, "gas's_wavenumbers_per_cm": [210, 250, 280, 420, 490, 1090, 1580, 1600, 3340, 3490, 3540], "gas's_bonds_Å": [1.018, 1.02, 1.024], "nearest_contacts_Å": "H···Se 2.35, N···As 2.47, H···Se 2.58, H···Se 2.76, H···Se 2.81, H···As 2.82", "gas's_Bader_charge": 0.04, "from_its_centre_to_the_untouched_film's_nearest_atom_Å": 2.41, "film's_largest_move_Å": "Se 0.68", "film's_strain_energy_eV": 0.61, "film's_bonds_changed": "none", "gas's_atoms_from_its_centre_Å": "N -0.02 0.04 -0.05; H 0.17 0.62 0.76; H -0.74 -0.64 0.22; H 0.84 -0.47 -0.27", "film's_atoms_within_4_Å_of_that_centre": "As -0.72 1.44 -1.96; Se 0.40 -2.95 -0.81; Se -2.06 2.39 -0.04; Se 2.25 2.30 -0.13; Se -2.88 -1.25 0.97; Se 2.55 -1.14 1.79; As 1.18 -3.13 1.61; Se -2.69 0.16 -2.57; As 3.37 -0.52 -1.53; As -3.74 0.66 -0.44"}}, "barrier_to_diffusion_eV": {"r²SCAN+rVV10": 0.89, "rev-vdW-DF2": 0.79, "PBE0-D3(BJ)": 0.83, "r²SCAN": 0.89}, "the_step_across_that_top_in_r²SCAN+rVV10": {"gas's_move_Å": 3.0, "film's_largest_move_Å": 1.7, "smallest_ring_found_that_the_gas_passes_through": "our search found none, but can miss a large one", "top_above_the_minima_on_its_two_sides,_at_the_relaxations'_settings_eV": [0.54, 0.19]}}, "cell 3": {"search": "The potential tried 83 windows and relaxed 118 hops among 138 sites, in 77,571 force calls. The path repeats after 14.6 Å. DFT was run at 6 of its 25 tops, and at 10 of rival paths.", "highest_top": {"energy_above_the_free_gas_eV": {"r²SCAN+rVV10": 0.42, "rev-vdW-DF2": 0.27, "PBE0-D3(BJ)": 0.47, "r²SCAN": 0.68}, "r²SCAN+rVV10": {"zero-point_energy_above_the_free_gas's_eV": 0.06, "gas's_wavenumbers_per_cm": [120, 200, 230, 280, 360, 1000, 1580, 1610, 3400, 3530, 3550], "gas's_bonds_Å": [1.019, 1.02, 1.02], "nearest_contacts_Å": "H···Se 2.57, H···As 2.72, H···Se 2.73, H···As 2.78, H···Se 2.81, H···As 2.82", "gas's_Bader_charge": -0.01, "from_its_centre_to_the_untouched_film's_nearest_atom_Å": 2.03, "film's_largest_move_Å": "Se 1.23", "film's_strain_energy_eV": 0.57, "film's_bonds_changed": "none", "gas's_atoms_from_its_centre_Å": "N -0.06 0.02 -0.01; H 0.55 0.82 -0.13; H 0.07 -0.39 0.92; H 0.26 -0.68 -0.68", "film's_atoms_within_4_Å_of_that_centre": "As 0.03 1.94 2.32; Se -2.46 -1.80 -0.43; As -2.81 0.41 -1.31; Se 2.40 1.63 -1.73; As 3.26 0.98 0.46; Se -1.15 3.21 0.62; Se -0.07 -0.55 -3.47; Se 2.46 -2.14 -1.36; As -1.10 -2.46 -2.39; As -3.18 1.87 0.67; As 2.34 -0.46 -3.05; Se -0.13 -2.82 2.79; Se 2.22 2.81 1.71"}}, "barrier_to_diffusion_eV": {"r²SCAN+rVV10": 1.16, "rev-vdW-DF2": 0.87, "PBE0-D3(BJ)": 1.29, "r²SCAN": 1.17}, "the_step_across_that_top_in_r²SCAN+rVV10": {"gas's_move_Å": 3.9, "film's_largest_move_Å": 0.9, "smallest_ring_found_that_the_gas_passes_through": "As₆Se₅", "top_above_the_minima_on_its_two_sides,_at_the_relaxations'_settings_eV": [0.8, 0.39]}}, "cell 4": {"search": "The potential tried 70 windows and relaxed 128 hops among 175 sites, in 74,411 force calls. The path repeats after 14.6 Å. DFT was run at 2 of its 13 tops, and at 6 of rival paths.", "highest_top": {"energy_above_the_free_gas_eV": {"r²SCAN+rVV10": 0.39, "rev-vdW-DF2": 0.21, "PBE0-D3(BJ)": 0.32, "r²SCAN": 0.64}, "r²SCAN+rVV10": {"it_is": "a converged saddle", "zero-point_energy_above_the_free_gas's_eV": 0.06, "gas's_wavenumbers_per_cm": [120, 120, 210, 300, 430, 1080, 1600, 1630, 3400, 3510, 3530], "gas's_bonds_Å": [1.02, 1.02, 1.021], "nearest_contacts_Å": "H···Se 2.64, H···Se 2.64, H···As 2.68, H···As 2.69, H···Se 2.82, H···Se 3.08", "gas's_Bader_charge": -0.03, "from_its_centre_to_the_untouched_film's_nearest_atom_Å": 2.27, "film's_largest_move_Å": "Se 1.11", "film's_strain_energy_eV": 0.48, "film's_bonds_changed": "none", "gas's_atoms_from_its_centre_Å": "N 0.07 -0.01 0.02; H -0.14 0.95 -0.27; H -0.20 -0.62 -0.75; H -0.59 -0.21 0.77", "film's_atoms_within_4_Å_of_that_centre": "As 1.60 0.55 -2.38; As 0.93 0.04 2.96; Se -2.39 -2.10 0.38; Se -1.20 3.12 0.79; As 3.42 -0.36 0.67; Se 0.60 -2.79 -2.36; Se -3.06 -1.31 -1.68; Se 3.32 1.44 -0.94"}}, "barrier_to_diffusion_eV": {"r²SCAN+rVV10": 1.19, "rev-vdW-DF2": 0.97, "PBE0-D3(BJ)": 1.11, "r²SCAN": 1.2}, "the_step_across_that_top_in_r²SCAN+rVV10": {"gas's_move_Å": 2.1, "film's_largest_move_Å": 1.2, "smallest_ring_found_that_the_gas_passes_through": "our search found none, but can miss a large one", "top_above_the_minima_on_its_two_sides,_at_the_relaxations'_settings_eV": [0.31, 0.2]}}, "cell 5": {"search": "The potential tried 71 windows and relaxed 117 hops among 134 sites, in 72,704 force calls. The path repeats after 14.7 Å. DFT was run at 6 of its 25 tops, and at 3 of rival paths.", "highest_top": {"energy_above_the_free_gas_eV": {"r²SCAN+rVV10": 0.12, "rev-vdW-DF2": 0.05, "PBE0-D3(BJ)": 0.03, "r²SCAN": 0.37}, "r²SCAN+rVV10": {"it_is": "a converged saddle", "zero-point_energy_above_the_free_gas's_eV": 0.09, "gas's_wavenumbers_per_cm": [180, 210, 270, 470, 500, 1090, 1580, 1600, 3400, 3530, 3550], "gas's_bonds_Å": [1.019, 1.02, 1.021], "nearest_contacts_Å": "N···As 2.48, H···Se 2.58, H···Se 2.79, H···Se 2.80, H···Se 2.94, H···Se 3.02", "gas's_Bader_charge": 0.06, "from_its_centre_to_the_untouched_film's_nearest_atom_Å": 2.09, "film's_largest_move_Å": "Se 1.24", "film's_strain_energy_eV": 0.58, "film's_bonds_changed": "none", "gas's_atoms_from_its_centre_Å": "N 0.06 -0.01 0.01; H -0.15 0.96 0.22; H -0.26 -0.20 -0.95; H -0.46 -0.61 0.64", "film's_atoms_within_4_Å_of_that_centre": "As 2.47 -0.47 0.37; Se -1.98 -2.39 -0.45; Se 2.13 1.49 1.77; Se 1.18 2.33 -1.82; Se -2.53 1.53 -1.62; As 3.07 1.75 -0.44"}}, "barrier_to_diffusion_eV": {"r²SCAN+rVV10": 0.73, "rev-vdW-DF2": 0.62, "PBE0-D3(BJ)": 0.67, "r²SCAN": 0.73}, "the_step_across_that_top_in_r²SCAN+rVV10": {"gas's_move_Å": 2.5, "film's_largest_move_Å": 2.2, "smallest_ring_found_that_the_gas_passes_through": "our search found none, but can miss a large one", "top_above_the_minima_on_its_two_sides,_at_the_relaxations'_settings_eV": [0.29, 0.16]}}}, "notes_on_the_results": {"doubts": ["In cell 1, r²SCAN+rVV10 confirmed no saddle at 1 of the path's tops, and slid well aside and below the proposal there, so the value may be too low.", "The search in cell 1 stopped at its limit, so a lower path is more likely to have been missed there.", "The search in cell 2 stopped at its limit, so a lower path is more likely to have been missed there.", "The search in cell 3 stopped at its limit, so a lower path is more likely to have been missed there.", "The search in cell 4 stopped at its limit, so a lower path is more likely to have been missed there.", "The search in cell 5 stopped at its limit, so a lower path is more likely to have been missed there.", "At cell 5's lowest site, the film has settled 0.05 eV below its first form, even with the gas taken out, so that energy counts from the settled film."]}, "run_times": ["r²SCAN+rVV10 relaxation and vibrations of the free gas, in VASP (4 atoms): 650 s on 16 vCPUs (Intel Xeon).", "single points in r²SCAN+rVV10, then rev-vdW-DF2, then r²SCAN, then PBE0-D3(BJ), in VASP, 17 runs (4 to 109 atoms): 165 to 11,150 s each on 16 vCPUs (AMD EPYC, Intel Xeon).", "r²SCAN+rVV10 relaxation of the film alone, in VASP, 14 runs (105 atoms): 511 to 2,724 s each on 16 vCPUs (AMD EPYC, Intel Xeon).", "the search for sites and paths with the learned potential PET-MAD-S 1.6, 5 runs (109 atoms): 5,600 to 6,260 s each on 16 vCPUs (Intel Xeon).", "r²SCAN+rVV10 relaxation of the gas at a site, in VASP, 20 runs (109 atoms): 459 to 1,573 s each on 16 vCPUs (AMD EPYC, Intel Xeon).", "r²SCAN+rVV10 search for the saddle at a top, in VASP, 57 runs (109 atoms): 784 to 11,100 s each on 16 vCPUs (AMD EPYC, Intel Xeon).", "r²SCAN+rVV10 relaxations from both sides of the highest top, in VASP, 5 runs (109 atoms): 3,353 to 5,673 s each on 16 vCPUs (AMD EPYC, Intel Xeon).", "single points in r²SCAN+rVV10, in VASP, 10 runs (105 atoms): 837 to 1,892 s each on 16 vCPUs (AMD EPYC, Intel Xeon).", "r²SCAN+rVV10 vibrations of the gas in the held film, in VASP, 10 runs (109 atoms): 2,497 to 5,769 s each on 16 vCPUs (AMD EPYC, Intel Xeon)."]}